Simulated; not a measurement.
{"formula": "CoFe2F8", "space_group": "I-42m", "property": "band gap and magnetic moments under pressure", "method": {"name": "r²SCAN+U (U = 2.3 eV on Co and 2.5 eV on Fe), from cells of slightly less and more volume with the shape and atoms relaxed, at 0 K", "program": "dft", "known_error": "In our tests of r²SCAN on nine mostly stiff crystals without moments, the gap's dE/d ln V was on average 1.0 eV from the measured one and its dE/dP 7 meV per GPa, though a soft crystal's error per GPa can be many times that, and those tests say nothing of a magnet's slopes."}, "notes": ["The remaining notes are on the crystal's structure and ground state.", "In our tests on five chlorides and bromides, the gap in r²SCAN with a U was up to 1.5 eV too narrow. We have tested no fluoride, whose gap may be several eV too narrow.", "r²SCAN+U can choose the wrong magnetic order, or give one to a crystal that really has none."], "caution": "Some of these results are doubtful; see the notes after them.", "values": {"gap_slope_with_pressure_meV_per_GPa": -33.9, "gap_slope_with_log_volume_eV": 3.7, "least_direct_gap_slope_with_log_volume_eV": 3.71, "log_moment_slope_with_log_volume": 0.06, "hydrostatic_bulk_modulus_GPa": 109}, "structure": {"cell": {"a": 4.654, "c": 11.255}, "sites": [["Co", "2a", 0, 0, 0], ["Fe", "4e", 0, 0, 0.3227], ["F", "8i", 0.2052, 0.2052, 0.1904], ["F", "8i", 0.223, 0.223, 0.4289]], "relaxed_in": "r²SCAN+U (U = 2.3 eV on Co and 2.5 eV on Fe)", "starting_structure": "a calculated one from the Open Quantum Materials Database"}, "ground_state": {"method": "r²SCAN+U", "program": "dft", "energy_above_hull_meV_per_atom": 68, "band_gap_eV": 2.42, "magnetic_order": "antiferromagnetic"}, "notes_on_the_results": {"notes": ["With 2% less and more volume (steps of 0.02 in ln V), and the shape and atoms relaxed, in the same magnetic order, the pressure changes by +2.30 and −2.06 GPa, which is a bulk modulus of 109 GPa. Each 1% of volume changes a by 0.15% and c by 0.69%.", "The r²SCAN+U gap changes by −73 meV when squeezed and by +75 meV when stretched, so dE/d ln V is 3.70 eV and dE/dP is −33.9 meV per GPa.", "The gap stays direct, so the least direct gap has nearly the same slope.", "The integral of the spin density's size, which is 1.11 μB per atom, changes by −0.11% when squeezed and by +0.11% when stretched, so d ln m/d ln V is 0.06.", "Its elastic constants didn't settle whether the structure is mechanically stable, and these results are for it with its symmetry kept.", "The remaining notes are on the crystal's structure and ground state.", "The crystal's relaxation began in space group I-4 with 11 atoms in the primitive cell, and ended within 0.03 Å of the higher symmetry of space group I-42m."]}, "run_times": {"this_property": ["r²SCAN+U relaxation in a fixed cell, 7 runs (22 atoms, 192 k-points, spin-polarised): from 15 s (1 step) to 93 s (4 steps) on 16 vCPUs, summing to 4.2 min.", "r²SCAN+U single point with band energies, 3 runs (22 atoms, 192 k-points, spin-polarised): from 19 s (bands at 23 k-points) to 48 s (bands at 32 k-points) on 16 vCPUs, summing to 87 s.", "Together these used 91 vCPU-minutes."]}}